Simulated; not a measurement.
{"formula": "Ba3ZnGa3", "space_group": "C2/m", "property": "relaxed structure and formation energy", "method": {"name": "r²SCAN", "program": "dft", "known_error": "On alloys and other crystals with few anions or none in our tests, it missed measured formation enthalpies by 0.05 eV per atom and volumes by 1.5% on average. Its competing phases and elements may have used any of our builds. Put on one zero, their energies agreed within 0.13 meV per atom in nine of ten, but about one magnetic run in fifty ended in another state."}, "notes": ["A learned potential took the relaxation's first steps, and DFT finished it. No distortion of lower symmetry was looked for, except any that an order of spins or orbitals brings, so the crystal may be unstable against one.", "The hull is built from a list of measured and predicted phases of these elements, in the same method. Most of those were relaxed by a learned potential and then loosely by DFT, which in a few left the potential's cell as it was.", "The states at the Fermi level are averaged over about 0.1 eV.", "A label such as Ba1 counts that element's sites, in the structure's order.", "The formation energy is relative to bcc Ba, hcp Zn and α-Ga.", "Our list of phases has no other structure of this formula, so none was compared."], "caution": "Some of these results are doubtful; see the notes after them.", "values": {"formation_energy_eV_per_atom": -0.404, "energy_above_hull_meV_per_atom": 53, "cohesive_energy_eV_per_atom": 2.7, "band_gap_eV": 0.0, "states_at_fermi_level_per_eV_per_atom": 0.44, "unenhanced_sommerfeld_coefficient_mJ_per_K2_per_mol_of_atoms": 1.04, "density_g_per_cm3": 5.13, "volume_Å3_per_atom": 31.76, "magnetic_order": "antiferromagnetic", "kind_of_order_is_decided_in_this_method": true, "net_moment_μB_per_formula_unit": 0.0, "dimensions_of_bonding": 3, "is_polar": false, "nearest_neighbours_Å": {"Zn–Ga": 2.56, "Ga–Ga": 2.74, "Ba–Zn": 3.41, "Ba–Ga": 3.43}, "neighbours": {"Ba1": "4 Zn (2 at 3.41, 1 at 3.93 and 1 at 4.22 Å), 7 Ga at 3.51 to 3.98 Å and 3 Ba (1 at 3.73 and 2 at 4.27 Å)", "Ba2": "7 Ga (2 at 3.43, 4 at 3.44 and 1 at 3.89 Å) and 8 Ba at 4.24 to 4.46 Å", "Ba3": "2 Zn at 3.42 Å, 6 Ga at 3.43 to 3.91 Å and 4 Ba (2 at 4.27 and 2 at 4.29 Å)", "Zn": "4 Ga (1 at 2.56, 2 at 2.67 and 1 at 2.76 Å) and 5 Ba (2 at 3.41, 2 at 3.42 and 1 at 3.93 Å)", "Ga1": "3 Zn (1 at 2.56 and 2 at 2.67 Å), 2 Ga at 3.11 Å and 6 Ba at 3.53 to 3.98 Å", "Ga2": "2 Ga at 2.74 and 2.80 Å (116° apart) and 7 Ba (6 at 3.43 to 3.46 and 1 at 3.89 Å)", "Ga3": "1 Ga at 2.74 Å, 1 Zn at 2.76 Å (Ga–Ga–Zn 117°) and 7 Ba at 3.43 to 3.91 Å"}, "lowest_mixture_of_other_formulas": [{"formula": "Ba5Ga6", "space_group": "P6_3/mcm", "share_of_atoms": 0.532, "formation_energy_eV_per_atom": -0.515, "structure_is_from": "the Materials Project"}, {"formula": "Ba8Ga7", "space_group": "P2_13", "share_of_atoms": 0.297, "formation_energy_eV_per_atom": -0.468, "structure_is_from": "the Materials Project"}, {"formula": "BaZn5", "space_group": "Cmcm", "share_of_atoms": 0.171, "formation_energy_eV_per_atom": -0.26, "structure_is_from": "the Materials Project"}], "energy_above_that_mixture_meV_per_atom": 53}, "structure": {"cell": {"a": 13.016, "b": 4.464, "c": 16.196, "beta": 109.13}, "sites": [["Ba", "4i", 0.0137, 0, 0.3889], ["Ba", "4i", 0.1133, 0, 0.9242], ["Ba", "4i", 0.2393, 0, 0.2333], ["Zn", "4i", 0.2903, 0, 0.6159], ["Ga", "4i", 0.3056, 0, 0.4625], ["Ga", "4i", 0.4113, 0, 0.9226], ["Ga", "4i", 0.4622, 0, 0.771]], "relaxed_in": "r²SCAN", "before_relaxation": {"source": "a calculated one from the Alexandria database", "space_group": "C2/m", "cell": {"a": 13.105, "b": 4.458, "c": 16.406, "beta": 109.02}, "sites": [["Ba", "4i", 0.0127, 0, 0.3882], ["Ba", "4i", 0.1151, 0, 0.923], ["Ba", "4i", 0.2397, 0, 0.2331], ["Zn", "4i", 0.2883, 0, 0.6164], ["Ga", "4i", 0.3077, 0, 0.4629], ["Ga", "4i", 0.4116, 0, 0.9233], ["Ga", "4i", 0.4632, 0, 0.7705]]}}, "notes_on_the_results": {"notes": ["Only some starts reach its moments, and DFT often gives such a metal moments that the real one lacks, so this one's may not be real."]}, "run_times": {"relaxation_and_ground_state": ["The learned potential PET-MAD, first guess at the structure, which DFT may not use (14 atoms): 10 s on 4 vCPUs (Intel Xeon).", "r²SCAN single point, 2 runs (14 atoms): 17 s (80 k-points, light settings) and 26 s (25 k-points, spin-polarised) on 4 vCPUs (AMD EPYC).", "r²SCAN single point, 10 runs: from 8 s (14 atoms, 96 k-points, light settings) to 1.8 min (28 atoms, 48 k-points, spin-polarised, light settings) on 16 vCPUs (AMD EPYC), summing to 5.0 min.", "r²SCAN relaxation, 3 runs (spin-polarised): from 37 s (14 atoms, 108 k-points, 7 steps) to 81 s (28 atoms, 48 k-points, 6 steps) on 16 vCPUs (AMD EPYC), summing to 2.8 min.", "r²SCAN single point with band energies (28 atoms, 120 k-points, bands at 172 k-points, spin-polarised): 4.0 min on 16 vCPUs (AMD EPYC).", "Together these used 3.2 vCPU-hours."]}}